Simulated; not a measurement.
{"formula": "Y6GeTe5", "space_group": "C2/m", "property": "relaxed structure and formation energy", "method": {"name": "r²SCAN+rVV10", "program": "dft"}, "notes": ["A learned potential took the relaxation's first steps, and DFT finished it. No distortion of lower symmetry was looked for, except any that an order of spins or orbitals brings, so the crystal may be unstable against one.", "The values with spin–orbit coupling rest on a further run, with no atom moved. All the others leave it out.", "The hull is built from a list of measured and predicted phases of these elements, in the same method. Most of those were relaxed by a learned potential and then loosely by DFT, which in a few left the potential's cell as it was.", "In our tests the cohesive energies of 22 transition metals missed by 0.4 eV per atom on average, and a compound carries its elements' errors in proportion.", "The states at the Fermi level are averaged over about 0.1 eV.", "A label such as Y1 counts that element's sites, in the structure's order.", "The formation energy is relative to hcp Y (ferromagnetic in r²SCAN+rVV10, unlike the real metal; the moments lower that metal by about 40 meV per Y atom), diamond Ge and trigonal Te.", "Our list of phases has no other structure of this formula, so none was compared."], "values": {"formation_energy_eV_per_atom": -1.561, "energy_above_hull_meV_per_atom": 0, "cohesive_energy_eV_per_atom": 5.11, "band_gap_eV": 0.0, "states_at_fermi_level_per_eV_per_atom": 0.45, "unenhanced_sommerfeld_coefficient_mJ_per_K2_per_mol_of_atoms": 1.06, "density_g_per_cm3": 6.04, "volume_Å3_per_atom": 28.5, "magnetic_order": "none", "formation_energy_with_spin_orbit_eV_per_atom": -1.553, "band_gap_with_spin_orbit_eV": 0.0, "states_at_fermi_level_with_spin_orbit_per_eV_per_atom": 0.45, "dimensions_of_bonding": 3, "is_polar": false, "nearest_neighbours_Å": {"Y–Ge": 2.82, "Y–Te": 3.06}, "neighbours": {"Y1": "1 Ge at 2.84 Å and 5 Te (2 at 3.08, 2 at 3.10 and 1 at 3.27 Å)", "Y2": "1 Ge at 2.82 Å and 5 Te at 3.06 to 3.21 Å", "Ge": "6 Y (4 at 2.82 and 2 at 2.84 Å) [octahedron]", "Te1": "6 Y (4 at 3.06 and 2 at 3.27 Å)", "Te2": "6 Y (2 at 3.07 and 4 at 3.08 Å)", "Te3": "6 Y (2 at 3.06, 2 at 3.10 and 2 at 3.21 Å)"}, "shortest_distances_of_other_pairs_Å": {"Y–Y": 3.97}, "lowest_mixture_of_other_formulas": [{"formula": "Y4GeTe3", "space_group": "Cmmm", "share_of_atoms": 0.667, "formation_energy_eV_per_atom": -1.54, "structure_is_from": "Alexandria"}, {"formula": "YTe", "space_group": "P6_3/mmc", "share_of_atoms": 0.333, "formation_energy_eV_per_atom": -1.578, "structure_is_by_analogy": true}], "energy_above_that_mixture_meV_per_atom": -8}, "structure": {"cell": {"a": 7.491, "b": 12.954, "c": 7.475, "beta": 109.43}, "sites": [["Y", "4i", 0.2261, 0, 0.7615], ["Y", "8j", 0.2303, 0.1541, 0.2319], ["Ge", "2a", 0, 0, 0], ["Te", "2d", 0, 0.5, 0.5], ["Te", "4g", 0, 0.3352, 0], ["Te", "4h", 0, 0.1751, 0.5]], "relaxed_in": "r²SCAN+rVV10", "before_relaxation": {"source": "a calculated one from the Alexandria database", "space_group": "C2/m", "cell": {"a": 7.534, "b": 13.017, "c": 7.528, "beta": 109.36}, "sites": [["Y", "4i", 0.2257, 0, 0.7617], ["Y", "8j", 0.2298, 0.1542, 0.2309], ["Ge", "2a", 0, 0, 0], ["Te", "2d", 0, 0.5, 0.5], ["Te", "4g", 0, 0.3356, 0], ["Te", "4h", 0, 0.1754, 0.5]]}}, "notes_on_the_results": {"notes": ["Through its 5 Te, each Y shares edges with 8 Y, and corners with 9 Y (Y–Te–Y 80 to 180°). That count leaves out Ge.", "The YTe in the mixture lies 35 meV per atom below a measured form, which is in space group Fm-3m (COD 9008769).", "The relaxed crystal is itself among the listed phases, one from Alexandria.", "No lower state came from starting with parallel spins."], "on_the_method": {"known_error": "On compounds with a large volume per atom in our tests, it missed measured formation enthalpies by 0.06 eV per atom and volumes by 1.7% on average. Its competing phases and elements may have used any of our builds. Put on one zero, their energies agreed within 0.13 meV per atom in nine of ten, but about one magnetic run in fifty ended in another state."}}, "run_times": {"relaxation_and_ground_state": ["The learned potential PET-MAD, first guess at the structure, which DFT may not use (12 atoms): 13 s on 4 vCPUs (AMD EPYC).", "r²SCAN+rVV10 single point (12 atoms, 3×3×3 k-mesh, spin-polarised): 19 s on 4 vCPUs (AMD EPYC).", "r²SCAN+rVV10 single point, 4 runs (12 atoms): from 9 s (96 k-points, spin-polarised, light settings) to 17 s (288 k-points) on 16 vCPUs (AMD EPYC), summing to 44 s.", "r²SCAN+rVV10 relaxation (12 atoms, 5×5×5 k-mesh, 5 steps): 14 s on 16 vCPUs (AMD EPYC).", "r²SCAN+rVV10 single point with band energies (12 atoms, 135 k-points, bands at 211 k-points): 17 s on 16 vCPUs (AMD EPYC).", "r²SCAN+rVV10 single point with density of states (12 atoms, 4×4×4 k-mesh, 8×8×8 k-mesh for the density of states): 15 s on 16 vCPUs (AMD EPYC).", "r²SCAN+rVV10+SOC single point with density of states (12 atoms, 4×4×4 k-mesh, 8×8×8 k-mesh for the density of states): 53 s on 16 vCPUs (AMD EPYC).", "Together these used 40 vCPU-minutes."]}}